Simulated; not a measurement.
{"formula": "Ba8PtAu2Zn", "space_group": "P2/m", "property": "electric field gradients and quadrupole couplings", "method": {"name": "r²SCAN", "program": "dft", "known_error": "These runs use the DFT code's usual PAW data, as the ground state did."}, "notes": ["The gradients are for atoms at rest. Vzz is the tensor's principal value of largest size. A coupling is the size of eQVzz/h, for the isotope's tabulated quadrupole moment Q (Stone, IAEA, INDC(NDS)-0833, 2021). A site's number counts its element's sites in the structure's order.", "Spin–orbit coupling is left out, which can move the gradients at and beside Pt and Au. In our tests it moved some heavy elements' by next to nothing, and Bi's in Bi₂Se₃ by over half.", "At Ba1, Ba2, Ba3, Pt and Zn, a coarser mesh of k-points may change the gradient by up to a quarter, or by 0.04 × 10²¹ V/m² where it is small.", "We haven't compared a gradient at Pt with measurement, so the known error doesn't cover it.", "The gradients are those of the magnetic state, whose order, uneven filling of the orbitals or slight distortion can give a site a gradient or an asymmetry that the structure's symmetry forbids. Where it makes a site's atoms differ, the largest is given. An NQR line leaves out the hyperfine field of that order, which would split it."], "caution": "Some of these results are doubtful; see the notes after them.", "values": {"sites": {"Ba1": {"Vzz_1e21_V_per_m2": -6.92, "asymmetry": 0.79, "isotope": "137Ba", "quadrupole_coupling_size_MHz": 39.5, "highest_NQR_line_MHz": 21.7}, "Ba2": {"Vzz_1e21_V_per_m2": 6.8, "asymmetry": 0.47, "isotope": "137Ba", "quadrupole_coupling_size_MHz": 38.8, "highest_NQR_line_MHz": 20.1}, "Ba3": {"Vzz_1e21_V_per_m2": 6.06, "asymmetry": 0.83, "isotope": "137Ba", "quadrupole_coupling_size_MHz": 34.6, "highest_NQR_line_MHz": 19.2}, "Pt": {"Vzz_1e21_V_per_m2": -7.4, "asymmetry": 0.4}, "Au": {"Vzz_1e21_V_per_m2": 2.28, "asymmetry": 0.57, "Vzz_axis": "along b", "isotope": "197Au", "quadrupole_coupling_size_MHz": 30.1, "highest_NQR_line_MHz": 15.9}, "Zn": {"Vzz_1e21_V_per_m2": 1.74, "asymmetry": 0.91, "isotope": "67Zn", "quadrupole_coupling_size_MHz": 5.12, "highest_NQR_line_MHz": 1.37}}}, "structure": {"cell": {"a": 7.697, "b": 9.738, "c": 7.828, "beta": 90.6}, "sites": [["Ba", "2m", 0.2791, 0, 0.6969], ["Ba", "2n", 0.2909, 0.5, 0.6835], ["Ba", "4o", 0.2089, 0.2327, 0.1861], ["Pt", "1a", 0, 0, 0], ["Au", "2l", 0.5, 0.2467, 0.5], ["Zn", "1b", 0, 0.5, 0]], "relaxed_in": "r²SCAN", "starting_structure": "a calculated one from the Alexandria database"}, "ground_state": {"method": "r²SCAN", "program": "dft", "energy_above_hull_meV_per_atom": 31, "magnetic_order": "ferromagnetic", "kind_of_order_is_decided_in_this_method": false}, "notes_on_the_results": {"notes": ["At Au, a coarser mesh of k-points changes the gradient by 6%.", "The gradient at Pt is what is left of large parts that cancel.", "The gradient at Au is less sure than the known error says. Those of linear gold(I) were 11 to 38% too small, and those of square-planar gold(III) up to 1.9 mm/s off, most of all where the measured one is near zero.", "Where the asymmetry is near 1, Vzz's sign and axis say little.", "The remaining notes are on the crystal's structure and ground state.", "The magnetic order is undecided, since no order with opposed spins was tried. DFT often gives a metal weak moments that the real one lacks, so this one's may not be real."]}, "run_times": {"this_property": ["r²SCAN single point with electric field gradients (12 atoms, 336 k-points, spin-polarised): 6.5 min on 16 vCPUs (Intel Xeon).", "r²SCAN single point with electric field gradients on a coarser k-mesh as a check (12 atoms, 150 k-points, spin-polarised): 7.2 min on 16 vCPUs (Intel Xeon).", "Together these used 3.6 vCPU-hours."]}}